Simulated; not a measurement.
{"formula": "SrCo2Cl6", "space_group": "C2/c", "property": "magnetic ground state among collinear orders", "method": {"name": "r²SCAN+U+rVV10 (U = 2.3 eV on Co)", "program": "dft", "known_error": "On oxides and halides with a U in our tests, it told rightly whether a magnet has a net moment or is an antiferromagnet in 158 of 184, missed measured ordered moments by 0.3 μB on average, and gave an order to 10 of 11 that really have none. Its competing phases and elements may have used any of our builds. Put on one zero, their energies agreed within 0.13 meV per atom in nine of ten, but about one magnetic run in fifty ended in another state."}, "notes": ["The moments are spins alone, and a site's is that within a sphere whose radius is about 0.4 of its atom's shortest bond.", "A label such as Cl1 counts that element's sites, in the structure's order.", "In our tests on five chlorides and bromides, the gap in r²SCAN with a U was up to 1.5 eV too narrow."], "caution": "Some of these results are doubtful; see the notes after them.", "values": {"magnetic_order": "antiferromagnetic", "kind_of_order_is_decided_in_this_method": true, "net_moment_μB_per_formula_unit": 0.0, "site_moments_μB": {"Co": [2.57, -2.57], "Cl1": [0.04, -0.04], "Cl3": [0.06, -0.06]}, "list_of_orders": [{"order": "the ground state's order (spins opposed in all of the Co–Co pairs at 3.72 Å, all at 5.24 Å, none at 5.37 Å and all at 5.39 Å)", "energy_meV_per_magnetic_atom": -9.1}, {"order": "spins opposed in all of the Co–Co pairs at 3.72 Å, all at 5.24 Å, none at 5.37 Å and none at 5.39 Å", "energy_meV_per_magnetic_atom": -8.7}, {"order": "spins opposed in all of the Co–Co pairs at 3.72 Å, none at 5.24 Å, all at 5.37 Å and all at 5.39 Å", "energy_meV_per_magnetic_atom": -8.4}, {"order": "spins opposed in all of the Co–Co pairs at 3.72 Å, none at 5.24 Å, all at 5.37 Å and none at 5.39 Å", "energy_meV_per_magnetic_atom": -8.4}, {"order": "parallel spins", "energy_meV_per_magnetic_atom": 0}]}, "structure": {"cell": {"a": 13.269, "b": 10.836, "c": 6.855, "beta": 109.97}, "sites": [["Sr", "4e", 0, 0.1608, 0.25], ["Co", "8f", 0.196, 0.4332, 0.2171], ["Cl", "8f", 0.1229, 0.0538, 0.6539], ["Cl", "8f", 0.1397, 0.3971, 0.4989], ["Cl", "8f", 0.1207, 0.2726, 0.0183]], "relaxed_in": "r²SCAN+U+rVV10 (U = 2.3 eV on Co)", "starting_structure": "a calculated one from the Alexandria database"}, "ground_state": {"method": "r²SCAN+U+rVV10", "program": "dft", "energy_above_hull_meV_per_atom": 89}, "notes_on_the_results": {"notes": ["By their coarse meshes of k-points, the list's energies can be several meV off.", "The crystal's relaxation moved far from the starting structure.", "Spins are opposed in all of the Co–Co pairs at 3.72 Å and in all at 5.24 Å. The spins form alternating (001) layers, 3.2 Å apart.", "This is the lowest state found from 16 collinear starts. The list's distances and energies, per Co, are from rougher runs with fewer k-points, on the structure relaxed from parallel spins. With the full k-points, and relaxed only where that promised a gain, this state lies 9.1 meV per Co below parallel spins. Relaxing this order promised next to no gain, so its structure is the one to which the parallel start relaxed. The list leaves out further states, from −4.6 up.", "The electrons with a U may settle in several states, and this is the lowest that a search found in this cell."]}}